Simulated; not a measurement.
{"formula": "CuAlO(AsO4)", "space_group": "P2_1/c", "property": "band gap", "method": {"name": "HSE06, without phonons or spin–orbit coupling", "program": "dft", "known_error": "In our tests on nine magnetic oxides of copper, HSE06's gap was always wider than the measured one, by 1.4 eV on average."}, "notes": ["HSE06's band edges were sought on its k-mesh, at points where the ground state's bands lie at or near their edges, and where its own levels pointed to a narrower gap. So a place that symmetry doesn't fix is usually taken from those bands, and is only rough.", "Excitations within a partly filled d shell can absorb light far below this gap.", "Coordinates of k are in the reciprocal axes of the conventional cell.", "The remaining notes are on the crystal's structure and ground state.", "r²SCAN can choose the wrong magnetic order, or give one to a crystal that really has none."], "values": {"band_gap_eV": 4.43, "gap_type": "indirect, but nearly direct", "valence_top_at": "near k = (0.2, 0, 0.2)", "conduction_bottom_at": "zone-boundary point k = (0.5, 0.5, 0)", "least_direct_gap_eV": 4.45, "least_direct_gap_at": "zone-boundary point k = (0.5, 0.5, 0)", "sizes_of_the_largest_moments_within_atomic_spheres_μB": {"Cu": 0.78}}, "structure": {"cell": {"a": 7.331, "b": 10.206, "c": 5.642, "beta": 100.26}, "sites": [["Cu", "4e", 0.0395, 0.1403, 0.0898], ["Al", "4e", 0.3535, 0.178, 0.5632], ["As", "4e", 0.2267, 0.6099, 0.9222], ["O", "4e", 0.0678, 0.6941, 0.0416], ["O", "4e", 0.1279, 0.5406, 0.6533], ["O", "4e", 0.2632, 0.2224, 0.2661], ["O", "4e", 0.3045, 0.0125, 0.6131], ["O", "4e", 0.405, 0.7032, 0.8757]], "relaxed_in": "r²SCAN", "starting_structure": "a measured one from the Crystallography Open Database"}, "ground_state": {"method": "r²SCAN", "program": "dft", "energy_above_hull_meV_per_atom": 0, "band_gap_eV": 1.86, "magnetic_order": "antiferromagnetic"}, "run_times": {"this_property": ["HSE06 single point with band energies (32 atoms, 20 k-points, bands at 1 k-point, spin-polarised): 1.8 min on 16 vCPUs (AMD EPYC)."]}}